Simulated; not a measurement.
{"formula": "Cu2NiMn3O8", "space_group": "R-3m", "property": "phonon spectrum", "method": {"name": "harmonic phonons by finite displacements in r²SCAN+U", "program": "The DFT code for the forces and phonopy 4.13 for the interpolation, with our own scripts for the force constants and sums", "known_error": "In our tests on crystals that r²SCAN makes magnetic metals, the highest optical frequency at Γ, without any longitudinal shift, was typically 4% from the measured one and at worst 19% (12 crystals), but it gave a stable ferromagnet (hcp Co) a large imaginary mode in two programs."}, "notes": ["The force constants are from frozen waves at 4 distinct wavevectors, on a superlattice that is at least 11 Å across.", "The electrons are smeared by 0.15 eV, which weakens any anomaly that comes from the Fermi surface.", "The sums over the modes are given whether or not the crystal survives to each temperature, and leave out anharmonicity, thermal expansion, the electrons' part and the spins' part.", "The forces are those of its calculated ferrimagnetic order at 0 K.", "The k-points can move a metal's low modes far: in our tests a denser mesh raised one by half in one metal, and made a large imaginary one real in another.", "An instability that the Fermi surface causes between the calculated wavevectors could be missed, as could a weak one to a uniform strain.", "The Debye temperature is that of a Debye spectrum with the same mean frequency, and can lie far from the usual one, which rests on the sound waves.", "The dispersion's lines are in the reciprocal axes of the conventional cell, and run from Γ up to the wave that doubles the primitive cell. A point with * is interpolated, which is least sure for the lowest branches, and can make a real mode imaginary.", "Wavevectors q are in the reciprocal axes of the conventional cell.", "The remaining notes are on the crystal's structure and ground state.", "r²SCAN binds monovalent Cu in oxides too weakly against divalent Cu and the metal, by about 0.1 eV for each Cu atom in our test against measurement. So it makes Cu₂O unstable against CuO and Cu, though the real one is stable.", "r²SCAN+U can choose the wrong magnetic order, or give one to a crystal that really has none."], "caution": "Some of these results are doubtful; see the notes after them.", "structure": {"cell": {"a": 5.85, "c": 14.414}, "sites": [["Cu", "6c", 0, 0, 0.3765], ["Ni", "3a", 0, 0, 0], ["Mn", "9d", 0.5, 0, 0.5], ["O", "6c", 0, 0, 0.24], ["O", "18h", 0.1517, 0.8483, 0.0938]], "relaxed_in": "r²SCAN+U (U = 2.4 eV on Ni and 1.7 eV on Mn)", "starting_structure": "a calculated one from the Materials Project"}, "values": {"has_imaginary_modes": false, "highest_frequency_cm-1": 624, "optical_frequencies_at_gamma_cm-1": [143, 143, 151, 154, 163, 163, 176, 176, 191, 273, 273, 279, 279, 309, 346, 346, 360, 360, 388, 416, 421, 421, 427, 427, 432, 438, 440, 440, 490, 490, 491, 496, 496, 528, 553, 583, 584, 584, 624], "frequencies_at_zone_boundary_cm-1": {"q = (0, 0, 3/2)": [77, 77, 124, 124, 144, 153, 166, 166, 185, 211, 211, 222, 245, 245, 260, 279, 279, 344, 344, 400, 400, 409, 412, 412, 416, 425, 425, 425, 440, 440, 453, 467, 483, 483, 490, 490, 540, 575, 575, 576, 579, 620], "q = (1/2, 0, 1/2)": [79, 89, 109, 122, 143, 153, 153, 159, 171, 209, 219, 222, 225, 256, 274, 301, 304, 335, 358, 369, 390, 393, 396, 402, 411, 417, 431, 460, 464, 468, 470, 474, 481, 492, 504, 525, 533, 536, 555, 585, 604, 607], "q = (0, 1/2, 1)": [103, 106, 119, 132, 140, 148, 156, 164, 207, 210, 222, 230, 230, 242, 257, 277, 318, 338, 353, 366, 373, 387, 412, 415, 417, 421, 439, 440, 454, 467, 467, 469, 480, 502, 528, 530, 541, 542, 543, 576, 584, 594]}, "dispersion_cm-1": {"(ζ, 0, 0)": {"ζ = 0": [0, 0, 0, 143, 143, 151, 154, 163, 163, 176, 176, 191, 273, 273, 279, 279, 309, 346, 346, 360, 360, 388, 416, 421, 421, 427, 427, 432, 438, 440, 440, 490, 490, 491, 496, 496, 528, 553, 583, 584, 584, 624], "ζ = 3/4*": [77, 92, 120, 129, 145, 147, 164, 180, 182, 189, 203, 210, 227, 256, 284, 297, 298, 332, 345, 382, 394, 399, 406, 406, 409, 423, 426, 443, 451, 453, 458, 478, 481, 493, 497, 513, 534, 560, 561, 579, 593, 610], "ζ = 3/2": [103, 106, 119, 132, 140, 148, 156, 164, 207, 210, 222, 230, 230, 242, 257, 277, 318, 338, 353, 366, 373, 387, 412, 415, 417, 421, 439, 440, 454, 467, 467, 469, 480, 502, 528, 530, 541, 542, 543, 576, 584, 594]}, "(ζ, ζ, 0)": {"ζ = 0": [0, 0, 0, 143, 143, 151, 154, 163, 163, 176, 176, 191, 273, 273, 279, 279, 309, 346, 346, 360, 360, 388, 416, 421, 421, 427, 427, 432, 438, 440, 440, 490, 490, 491, 496, 496, 528, 553, 583, 584, 584, 624], "ζ = 1/3*": [101, 111, 118, 120, 143, 144, 155, 180, 189, 204, 212, 217, 228, 247, 268, 293, 329, 337, 357, 367, 369, 373, 406, 408, 419, 427, 435, 452, 457, 460, 473, 480, 483, 500, 512, 529, 531, 542, 558, 585, 588, 596], "ζ = 1/2": [103, 106, 119, 132, 140, 148, 156, 164, 207, 210, 222, 230, 230, 242, 257, 277, 318, 338, 353, 366, 373, 387, 412, 415, 417, 421, 439, 440, 454, 467, 467, 469, 480, 502, 528, 530, 541, 542, 543, 576, 584, 594]}, "(0, 0, ζ)": {"ζ = 0": [0, 0, 0, 143, 143, 151, 154, 163, 163, 176, 176, 191, 273, 273, 279, 279, 309, 346, 346, 360, 360, 388, 416, 421, 421, 427, 427, 432, 438, 440, 440, 490, 490, 491, 496, 496, 528, 553, 583, 584, 584, 624], "ζ = 3/4*": [48, 48, 113, 135, 135, 151, 166, 166, 168, 188, 189, 189, 262, 262, 279, 279, 296, 344, 344, 376, 376, 397, 419, 419, 420, 431, 431, 433, 438, 438, 438, 478, 484, 484, 496, 496, 529, 570, 579, 579, 585, 619], "ζ = 3/2": [77, 77, 124, 124, 144, 153, 166, 166, 185, 211, 211, 222, 245, 245, 260, 279, 279, 344, 344, 400, 400, 409, 412, 412, 416, 425, 425, 425, 440, 440, 453, 467, 483, 483, 490, 490, 540, 575, 575, 576, 579, 620]}}, "density_of_states": {"bin_width_cm-1": 40, "percent_of_modes": [0, 1, 5, 10, 8, 7, 4, 5, 5, 7, 12, 11, 8, 7, 7, 2]}, "mean_frequency_cm-1": 353, "mean_frequency_by_element_cm-1": {"Cu": 152, "Ni": 238, "Mn": 314, "O": 433}, "debye_temperature_of_the_mean_frequency_K": 677, "widest_gap_cm-1": 0, "zero_point_energy_meV_per_atom": 65.7, "vibrational_free_energy_meV_per_atom": {"50 K": 66, "100 K": 64, "200 K": 57, "298 K": 42, "600 K": -40, "1000 K": -205}, "vibrational_entropy_J_per_K_mol_atoms": {"50 K": 0.8, "100 K": 3.7, "200 K": 11.2, "298 K": 18.0, "600 K": 33.2, "1000 K": 45.4}, "isochoric_heat_capacity_J_per_K_mol_atoms": {"50 K": 2.1, "100 K": 6.8, "200 K": 15.0, "298 K": 19.3, "600 K": 23.3, "1000 K": 24.3}, "isochoric_specific_heat_at_298_K_J_per_g_K": 0.564, "mean_on_site_force_constant_N_per_m": {"Cu": 99, "Ni": 229, "Mn": 379, "O": 189}, "rms_displacement_along_one_axis_at_298_K_Å": {"Cu": 0.086, "Ni": 0.068, "Mn": 0.062, "O": 0.076}, "rms_displacement_along_one_axis_at_0_K_Å": {"Cu": 0.044, "Ni": 0.038, "Mn": 0.036, "O": 0.053}, "rms_displacement_by_axis_at_298_K_Å": {"Cu": {"c": 0.085, "perpendicular to c": 0.086}, "Ni": {"c": 0.06, "perpendicular to c": 0.072}, "Mn": {"c": 0.064, "perpendicular to c": 0.061}, "O": {"c": 0.074, "perpendicular to c": 0.077}}}, "ground_state": {"method": "r²SCAN+U", "program": "dft", "energy_above_hull_meV_per_atom": 12, "magnetic_order": "ferrimagnetic"}, "notes_on_the_results": {"notes": ["The zone's boundary is listed only where a wave doubles the cell. The softest mode there has 41% of its kinetic energy on Mn, 35% on Cu and 24% on O, and moves the atoms mostly perpendicular to c.", "The spectrum has no gap wider than 6 cm⁻¹.", "It's calculated as a metal, without LO–TO splitting, so if the real crystal has a gap, the top of each band of modes may be too low.", "The remaining notes are on the crystal's structure and ground state.", "The crystal comes out as a metal with its U, which suits insulators: a U favours moments, and an order of charges or orbitals that would open a gap can be missed."]}, "run_times": {"this_property": ["r²SCAN+U single point, 48 runs (spin-polarised): from 15 s (14 atoms, 400 k-points) to 2.4 min (28 atoms, 200 k-points) on 16 vCPUs, summing to 73 min.", "phonopy, phonon spectrum and thermal properties from given force constants (14 atoms): 2 s on 4 vCPUs (AMD EPYC).", "phonopy, phonon density of states from given force constants (14 atoms): 2 s on 4 vCPUs (AMD EPYC).", "phonopy, phonon dispersion from given force constants (14 atoms): 1 s on 4 vCPUs (AMD EPYC).", "Together these used 20 vCPU-hours."]}}